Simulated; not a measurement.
{"series": "CF4*, on the clean faces of conductors", "what_changes": "the face", "about": "These values are gathered from the members' own records, and the series may have further members that aren't given here. A pair of members is compared in the methods that have both. The methods disagree on it if two put it in opposite orders, each by more than any stated margin, and it's otherwise too close to tell if one is within that margin. Signs are counted likewise. A percentage is null where the mean size is within the margin. Agreement between methods doesn't show that they're right.", "quantities": [{"quantity": "the energy of CF4(g) → CF4*, in eV", "methods_and_checks": ["Plane-wave PAW DFT. rev-vdW-DF2 made the structures and vibrations, from starts that learned potentials proposed, and r²SCAN+rVV10, optB88-vdW and RPBE are single points on those structures. optB88-vdW is close kin to rev-vdW-DF2, so their agreement shows little, and RPBE has no dispersion, so it binds large fragments too weakly. A star marks what is adsorbed. Each fragment is alone in its cell on a clean face, where a film that grows is crowded and rough. Energies are electronic, with no zero-point energy unless they say so. Against 9 binding energies of H, O and small molecules on Ru, Rh and Ir, derived from measurements, the mean absolute error was 0.33 eV (29% of the mean size) in rev-vdW-DF2, 0.49 (43%) in r²SCAN+rVV10, 0.33 (29%) in optB88-vdW and 0.29 (25%) in RPBE. In rev-vdW-DF2, all of them were too strong. RPBE's error is mostly that of NH₃ and two alkanes, which it binds too weakly or not at all. In rev-vdW-DF2, 7 differences between them of over 0.2 eV (0.61 on average) were 25% off, and 100% had the right sign. So rev-vdW-DF2 missed our pass mark (0.2 eV and 25%, with differences under 50% off and 85% right in sign). Trends between faces are barely tested. No measured case had a halogen, a precursor or a large ligand, or was on Mo or a compound."], "members": [{"member": "Co(0001)", "rev-vdW-DF2": -0.14, "r²SCAN+rVV10": -0.21, "optB88-vdW": -0.21, "RPBE": 0.06}, {"member": "Cu(111)", "rev-vdW-DF2": -0.13, "r²SCAN+rVV10": -0.2, "optB88-vdW": -0.2, "RPBE": 0.08}, {"member": "Ir(100)", "rev-vdW-DF2": -0.15, "r²SCAN+rVV10": -0.24, "optB88-vdW": -0.22, "RPBE": 0.08}, {"member": "Ir(111)", "rev-vdW-DF2": -0.16, "r²SCAN+rVV10": -0.25, "optB88-vdW": -0.23, "RPBE": 0.09}, {"member": "Ir(211)", "rev-vdW-DF2": -0.18, "r²SCAN+rVV10": -0.28, "optB88-vdW": -0.26, "RPBE": 0.09}, {"member": "Mo(110)", "rev-vdW-DF2": -0.14, "r²SCAN+rVV10": -0.2, "optB88-vdW": -0.2, "RPBE": 0.07}, {"member": "Pt(111)", "rev-vdW-DF2": -0.16, "r²SCAN+rVV10": -0.26, "optB88-vdW": -0.24, "RPBE": 0.09}, {"member": "Rh(100)", "rev-vdW-DF2": -0.15, "r²SCAN+rVV10": -0.24, "optB88-vdW": -0.22, "RPBE": 0.08}, {"member": "Rh(111)", "rev-vdW-DF2": -0.16, "r²SCAN+rVV10": -0.25, "optB88-vdW": -0.23, "RPBE": 0.08}, {"member": "Rh(211)", "rev-vdW-DF2": -0.18, "r²SCAN+rVV10": -0.28, "optB88-vdW": -0.26, "RPBE": 0.09}, {"member": "Ru(0001)", "rev-vdW-DF2": -0.15, "r²SCAN+rVV10": -0.23, "optB88-vdW": -0.21, "RPBE": 0.08}, {"member": "W(110)", "rev-vdW-DF2": -0.14, "r²SCAN+rVV10": -0.21, "optB88-vdW": -0.2, "RPBE": 0.07}], "agreement": {"margin": 0.05, "all methods but RPBE": {"on_each_member's_sign": {"agree": 12, "disagree": 0}, "on_each_pair's_order": {"agree": 0, "disagree": 0, "too_close_to_tell": 66}}, "all methods": {"on_each_member's_sign": {"agree": 0, "disagree": 12}, "on_each_pair's_order": {"agree": 0, "disagree": 0, "too_close_to_tell": 66}}, "r²SCAN+rVV10 against rev-vdW-DF2": {"on_each_member's_sign": {"agree": 12, "disagree": 0}, "on_each_pair's_order": {"agree": 0, "disagree": 0, "too_close_to_tell": 66}, "mean_difference": -0.0842, "mean_absolute_difference_as_percent_of_the_mean_size": 54.9, "mean_absolute_difference_in_changes_between_members_as_percent_of_their_mean_size": null}, "optB88-vdW against rev-vdW-DF2": {"on_each_member's_sign": {"agree": 12, "disagree": 0}, "on_each_pair's_order": {"agree": 0, "disagree": 0, "too_close_to_tell": 66}, "mean_difference": -0.07, "mean_absolute_difference_as_percent_of_the_mean_size": 45.7, "mean_absolute_difference_in_changes_between_members_as_percent_of_their_mean_size": null}, "RPBE against rev-vdW-DF2": {"on_each_member's_sign": {"agree": 0, "disagree": 12}, "on_each_pair's_order": {"agree": 0, "disagree": 0, "too_close_to_tell": 66}, "mean_difference": 0.233, "mean_absolute_difference_as_percent_of_the_mean_size": 152.2, "mean_absolute_difference_in_changes_between_members_as_percent_of_their_mean_size": null}}}]}